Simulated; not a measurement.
{"formula": "BiInS3", "space_group": "P2_1/m", "property": "point defect", "of": {"defect": "interstitial H"}, "method": {"name": "r²SCAN+rVV10 supercell at one k-point, searched from several starting structures in PBEsol, corrected for its size, and set against HSE06's band edges", "program": "VASP 6.6.1, with our DFT code for the band edges and the permittivity, and pydefect 0.10.1 for the correction", "known_error": "This sort of defect wasn't checked systematically, but donors' levels deeper than 0.1 eV were 0.4 eV from measured ones on average, and anion vacancies' 0.6 eV; formation energies were 0.5 eV off for Schottky and Frenkel pairs, nearly all in halides, and a like calculation of neutral oxygen vacancies was 0.8 eV off."}, "notes": ["Charges from +1 to −1 were calculated, in a supercell of 50 atoms whose images lie 10.2 Å apart. There, at one mean-value k-point, away from Γ, VASP relaxed eleven defect structures with PBEsol, and then, with r²SCAN+rVV10, the best at each charge that the defect held. A relaxation stops, often at its first step in the second functional, once it is predicted to gain under 4 meV more in the first or 8 meV in the second, and that gain is counted. One that runs out of steps may have up to 50 meV left. The size correction (after Kumagai and Oba) uses a static permittivity of 14 to 48 by axis.", "Only its likeliest places were calculated, so a lower one may have been missed. Only the nearest neighbours are listed, so longer bonds may be left out.", "The remaining notes are on the crystal's structure and ground state.", "Without spin–orbit coupling, the gap in r²SCAN+rVV10 of a compound of Pb, Bi or Po can be far wider than the real one, as it is in PbTe and Bi₂Te₃.", "With spin–orbit coupling a gap in r²SCAN+rVV10 is usually too narrow, so it needn't be nearer the real one than the gap without."], "caution": "The crystal's structure or ground state is in some doubt; see the notes after the results.", "values": {"host_band_gap_eV": 1.97, "stable_charges": [1, -1], "transition_levels": [{"charges": "+1/-1", "above_valence_band_eV": 1.7, "below_conduction_band_eV": 0.27}], "formation_energy_with_fermi_level_at_valence_band_top_eV": {"+1": -0.14, "-1": 3.25}, "formation_energy_with_fermi_level_in_mid_gap_eV": 0.85, "growth_for_these_energies": {"favours_the_defect": "most", "chemical_potentials_from_elements_at_0_K_eV": {"H": -0.71}, "in_equilibrium_with": ["H₂ gas at 1000 K and 1 bar"]}}, "structure": {"cell": {"a": 6.535, "b": 3.887, "c": 9.791, "beta": 92.66}, "sites": [["Bi", "2e", 0.1092, 0.25, 0.3512], ["In", "2e", 0.7436, 0.25, 0.9946], ["S", "2e", 0.0713, 0.25, 0.851], ["S", "2e", 0.4269, 0.25, 0.1474], ["S", "2e", 0.748, 0.25, 0.4799]], "relaxed_in": "r²SCAN+rVV10", "starting_structure": "a calculated one from the Materials Project"}, "ground_state": {"method": "r²SCAN+rVV10", "program": "our DFT code", "energy_above_hull_meV_per_atom": 29, "magnetic_order": "none"}, "notes_on_the_results": {"notes": ["Aligned by the mean electrostatic potential, HSE06's valence-band top lies 0.27 eV below r²SCAN+rVV10's, and its conduction-band bottom 0.12 eV above r²SCAN+rVV10's, whose gap is 1.58 eV with the supercell's settings. These values leave out spin–orbit coupling, which narrows the ground state's gap by 0.50 eV. Unless it is said below, a deep level stays put while those edges move, so its depth changes by that edge's shift.", "The level (+1/−1) takes more than one electron at once (negative U), and there the charge 0 lies 0.27 eV higher by a hydrogen-like estimate.", "At a charge of +1, it has 1 S at 1.37 Å. At a charge of −1, it has 1 S at 1.36 Å, and one S atom has moved 0.9 Å towards it.", "H is bonded at −1 as it is at +1, so it isn't a hydride there, and the two electrons are on the host.", "H₂ is taken as no richer than at 1000 K and 1 bar, and all else is at 0 K. Steam and hydrogen's other gaseous compounds are counted only as solids at 0 K, so in a crystal that hydrogen reduces easily the true formation energy is higher. With the Fermi level less than 0.14 eV above the valence-band top its energy is below zero, so it would form until it had pushed the Fermi level back.", "The remaining notes are on the crystal's structure and ground state.", "The crystal lies 29 meV per atom above another structure of this formula, one built by analogy with a form of InSbS₃, in space group Pnma."]}, "run_times": {"this_property": ["Our DFT code, r²SCAN single point, 2 runs (10 atoms): 7 s (36 k-points) and 39 s (150 k-points) on 4 vCPUs.", "Our DFT code, r²SCAN single point with band energies (10 atoms, 36 k-points, bands at 102 k-points): 7 s on 16 vCPUs (Intel Xeon).", "Our DFT code, r²SCAN single point with band energies, 4 runs (10 atoms): from 8 s (72 k-points, bands at 4 k-points) to 15 s (36 k-points, bands at 46 k-points) on 4 vCPUs (Intel Xeon), summing to 48 s.", "Our DFT code, HSE06 single point with band energies (10 atoms, 36 k-points, bands at 5 k-points): 73 s on 16 vCPUs (AMD EPYC).", "Our DFT code, r²SCAN DFPT Γ-point phonons, permittivity and Born charges with their ground state (10 atoms, 60 k-points, further k-points of its own for the field's response): 84 s on 4 vCPUs (AMD EPYC 9R45).", "pydefect, finite-size charge corrections, 11 runs: 2 to 3 s each on 4 vCPUs (AMD EPYC), summing to 23 s.", "Its runs, timed or not, include those on the perfect crystal, and any on an element, but not those behind its hull of competing phases."]}}